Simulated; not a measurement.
{"material": "amorphous Si₂Tb₂O₇ on InP", "family": "amorphous insulators on silicon, germanium and other cubic channels", "design": {"channel": "InP", "host": "Si", "guest": "Tb", "share": 0.5, "nitrogen": 0}, "what": "one periodic stack of amorphous Si₂Tb₂O₇ and InP(001), with two interfaces", "formula": "In48Tb26O103P40Si26", "method": "A stack is periodic, with two abrupt interfaces on InP(001), and has no native oxide, interlayer, hydrogen or fixed charge. Both of the channel's faces end in In. The insulator has just enough extra anions to take the electrons of the faces' cut bonds. The insulator was melted and quenched between the faces by the learned potential PET-MAD, with every mass set to 25 u, under restraints that keep the channel whole, its back bonds free of anions, the anions apart and the film unpolarised. Then r²SCAN relaxed it for up to about eight steps at one k-point, with the channel's inner planes held, and lined up the two sides by the potentials at their atoms. The insulator's edges are medians over 6 cells of the glass alone, which PET-MAD quenched and r²SCAN relaxed. They are from PBE0 with 1/ε∞ of exact exchange, in one snapshot of PET-MAD's zero-point and 300 K vibrations. The channel's edges are HSE06's at r²SCAN's lattice, with the valence edge raised as spin–orbit coupling raises r²SCAN's. The code is our DFT code, but for the channel's lattice and spin–orbit shift and the glass's ε∞, which are VASP's.", "check_against_measurements": {"summary": "This method failed its check, against internal photoemission from one group on 12 channels and photoemission from seven groups on silicon. Between channels, a change in the insulator's conduction edge over the channel's valence edge was 0.68 eV off (root mean square), where 0.5 was allowed and predicting no change gives 0.70. A change of insulator was 0.69 eV off for electrons, against 0.64, and 0.87 for holes, against 0.92. Without silica, both were about twice as far off as predicting no change. Against internal photoemission, the conduction edges of insulators other than silica lay 0.5 eV too low on silicon, on average, and 0.5 eV too high on germanium. Barriers for holes were 0.7 eV too high on average, and Al₂O₃'s and HfO₂'s on silicon 0.9 to 2.3 eV too high. Nine of the alloy channels weren't compared, SiGe among them. The channel's gap, which the barrier for electrons subtracts, is unchecked, as are the density, the permittivity and the bonds.", "properties": {}}, "known_limit": "Where our DFT code holds a lanthanide's 4f shell in the core, it uses pslibrary's PAW files with an added f projector. That projector was set by agreement with VASP, so a repeat in VASP isn't wholly independent.", "caveats": ["The potential feels no long-range field, and it sets where the ions near the interface end up, and so the interface's dipole. Melting eight pairs again in r²SCAN moved their mean barriers by up to 0.7 eV, and the standard errors leave that out.", "A stack has a gap if r²SCAN gives it over 0.3 eV at its one k-point. The others are averaged in, and the mean is unsound if they are the majority.", "The learned potential treated Tb as Y. DFT has Tb with its 4f shell in the core, so the edges leave out any 4f levels.", "By our own rule, a cell is partly crystallised if its cations' strongest Bragg peak is over half a perfect crystal's. Glassy ones have 0.15 to 0.4 of it, and some lie between.", "The hybrid's gaps of these glasses can miss those of real films by about 2 eV either way. Silica's is 9.9 eV against a measured 8.9 (Afanas'ev and Stesmans, 2000)."], "this_stack": {"electron_barrier_ev": 3.802, "hole_barrier_ev": 2.113, "r2scan_gap_at_one_k_point_ev": 1.739}, "mean_of_all_stacks": {"electron_barrier_ev": 3.261, "hole_barrier_ev": 2.652, "percent_with_a_gap": 100.0}, "partly_crystallised": false, "strongest_bragg_peak_of_the_cations": 0.195, "mean_atom_of_the_channel_faces": {"bonds_to_insulator_anions": 2.312, "bonds_to_insulator_cations": 0.0, "bonds_along_the_face": 0.125, "share_with_under_four_bonds": 0.062}, "largest_force_left_ev_angstrom": 0.071, "quench_ps": 13.8, "structure_from_learned_potential": {"lattice_angstrom": [[11.81, 0.0, 0.0], [0.0, 11.81, 0.0], [0.0, 0.0, 32.436]], "sites_fractional": [["In", 0.0044, 0.9942, 0.4458], ["In", 0.233, 0.2195, 0.449], ["In", 0.9669, 0.4717, 0.469], ["In", 0.2699, 0.7518, 0.4577], ["In", 0.4858, 0.9796, 0.4563], ["In", 0.7781, 0.2745, 0.4659], ["In", 0.5154, 0.4909, 0.446], ["In", 0.7864, 0.7616, 0.4566], ["P", 0.1158, 0.3747, 0.4151], ["P", 0.3785, 0.1139, 0.4076], ["P", 0.1353, 0.8602, 0.4085], ["P", 0.3767, 0.6175, 0.4104], ["P", 0.6362, 0.3566, 0.4073], ["P", 0.8681, 0.1286, 0.4124], ["P", 0.633, 0.8685, 0.4144], ["P", 0.8898, 0.6186, 0.4118], ["In", 0.9975, 0.2505, 0.3654], ["In", 0.2486, 0.996, 0.3629], ["In", 0.0004, 0.7459, 0.3637], ["In", 0.2428, 0.4928, 0.3656], ["In", 0.4981, 0.2464, 0.3631], ["In", 0.7477, 0.9997, 0.3655], ["In", 0.5043, 0.7502, 0.365], ["In", 0.7535, 0.5022, 0.3654], ["P", 0.125, 0.125, 0.3186], ["P", 0.375, 0.375, 0.3186], ["P", 0.125, 0.625, 0.3186], ["P", 0.375, 0.875, 0.3186], ["P", 0.625, 0.125, 0.3186], ["P", 0.875, 0.375, 0.3186], ["P", 0.625, 0.625, 0.3186], ["P", 0.875, 0.875, 0.3186], ["In", 0.0, 0.0, 0.2731], ["In", 0.25, 0.25, 0.2731], ["In", 0.0, 0.5, 0.2731], ["In", 0.25, 0.75, 0.2731], ["In", 0.5, 0.0, 0.2731], ["In", 0.75, 0.25, 0.2731], ["In", 0.5, 0.5, 0.2731], ["In", 0.75, 0.75, 0.2731], ["P", 0.125, 0.375, 0.2276], ["P", 0.375, 0.125, 0.2276], ["P", 0.125, 0.875, 0.2276], ["P", 0.375, 0.625, 0.2276], ["P", 0.625, 0.375, 0.2276], ["P", 0.875, 0.125, 0.2276], ["P", 0.625, 0.875, 0.2276], ["P", 0.875, 0.625, 0.2276], ["In", 0.0, 0.25, 0.182], ["In", 0.25, 0.0, 0.182], ["In", 0.0, 0.75, 0.182], ["In", 0.25, 0.5, 0.182], ["In", 0.5, 0.25, 0.182], ["In", 0.75, 0.0, 0.182], ["In", 0.5, 0.75, 0.182], ["In", 0.75, 0.5, 0.182], ["P", 0.125, 0.125, 0.1365], ["P", 0.375, 0.375, 0.1365], ["P", 0.125, 0.625, 0.1365], ["P", 0.375, 0.875, 0.1365], ["P", 0.625, 0.125, 0.1365], ["P", 0.875, 0.375, 0.1365], ["P", 0.625, 0.625, 0.1365], ["P", 0.875, 0.875, 0.1365], ["In", 0.0018, 0.0024, 0.0922], ["In", 0.2438, 0.2579, 0.0913], ["In", 0.9977, 0.5037, 0.0908], ["In", 0.2502, 0.7513, 0.0904], ["In", 0.4971, 0.0039, 0.0922], ["In", 0.7478, 0.2542, 0.0912], ["In", 0.5068, 0.4968, 0.0899], ["In", 0.7517, 0.7472, 0.093], ["P", 0.1252, 0.3871, 0.0453], ["P", 0.3752, 0.1357, 0.0488], ["P", 0.1302, 0.8847, 0.045], ["P", 0.3908, 0.6331, 0.0457], ["P", 0.6317, 0.3749, 0.0397], ["P", 0.8827, 0.1366, 0.0481], ["P", 0.6352, 0.8829, 0.0528], ["P", 0.8782, 0.6358, 0.0435], ["In", 0.0129, 0.2421, 0.9984], ["In", 0.2789, 0.9962, 0.9999], ["In", 0.9648, 0.8055, 0.0041], ["In", 0.2516, 0.5282, 0.0009], ["In", 0.487, 0.2559, 0.995], ["In", 0.7529, 0.0123, 0.0065], ["In", 0.5203, 0.7644, 0.0047], ["In", 0.785, 0.4864, 0.998], ["O", 0.1247, 0.1943, 0.545], ["O", 0.244, 0.6912, 0.5155], ["O", 0.9318, 0.1748, 0.9464], ["O", 0.4144, 0.0885, 0.867], ["O", 0.8749, 0.3378, 0.6724], ["O", 0.0121, 0.7408, 0.5396], ["Tb", 0.9863, 0.3363, 0.558], ["O", 0.4096, 0.0875, 0.6675], ["O", 0.8302, 0.534, 0.7309], ["O", 0.1913, 0.8337, 0.6019], ["O", 0.0566, 0.4187, 0.6182], ["O", 0.3854, 0.3786, 0.7584], ["O", 0.6189, 0.9215, 0.751], ["O", 0.3795, 0.8666, 0.484], ["O", 0.6934, 0.52, 0.9335], ["O", 0.2363, 0.6906, 0.9706], ["O", 0.3014, 0.7399, 0.8163], ["Si", 0.1123, 0.9118, 0.6313], ["O", 0.8812, 0.5613, 0.637], ["Tb", 0.2265, 0.6914, 0.6637], ["O", 0.9872, 0.5138, 0.531], ["O", 0.2183, 0.2426, 0.6758], ["O", 0.8604, 0.4054, 0.8061], ["Tb", 0.0173, 0.2859, 0.8289], ["O", 0.2141, 0.919, 0.9449], ["O", 0.4431, 0.915, 0.9825], ["Tb", 0.7574, 0.6415, 0.68], ["O", 0.2588, 0.0203, 0.5479], ["O", 0.168, 0.201, 0.965], ["O", 0.4061, 0.8612, 0.875], ["Tb", 0.5914, 0.3681, 0.566], ["Si", 0.416, 0.5758, 0.596], ["Si", 0.7005, 0.6635, 0.9225], ["Si", 0.5284, 0.4552, 0.6605], ["O", 0.6175, 0.4807, 0.6972], ["O", 0.9836, 0.3517, 0.9002], ["O", 0.6776, 0.9361, 0.6336], ["O", 0.5719, 0.1971, 0.7269], ["O", 0.4024, 0.4249, 0.8343], ["Tb", 0.9987, 0.88, 0.7259], ["Si", 0.2835, 0.825, 0.8558], ["Tb", 0.9562, 0.4069, 0.7332], ["O", 0.605, 0.4293, 0.7881], ["O", 0.6064, 0.7638, 0.6975], ["Si", 0.3029, 0.7663, 0.7661], ["O", 0.1605, 0.1677, 0.843], ["O", 0.4057, 0.3932, 0.6688], ["O", 0.0092, 0.8335, 0.7899], ["O", 0.6242, 0.715, 0.9582], ["O", 0.9111, 0.8737, 0.4821], ["O", 0.2203, 0.9433, 0.8459], ["O", 0.7718, 0.321, 0.9351], ["O", 0.58, 0.5079, 0.5036], ["O", 0.9744, 0.7541, 0.8666], ["O", 0.5449, 0.3357, 0.9391], ["Si", 0.0219, 0.4484, 0.9333], ["Tb", 0.1334, 0.605, 0.5573], ["O", 0.8258, 0.25, 0.7466], ["O", 0.8999, 0.214, 0.5995], ["Si", 0.8955, 0.2176, 0.6493], ["O", 0.8454, 0.8567, 0.5611], ["O", 0.7428, 0.0695, 0.541], ["O", 0.6584, 0.2594, 0.5116], ["O", 0.0742, 0.6179, 0.8089], ["Tb", 0.2369, 0.0876, 0.895], ["O", 0.2643, 0.6516, 0.7425], ["O", 0.7516, 0.6648, 0.5094], ["O", 0.6266, 0.7134, 0.7791], ["Tb", 0.6972, 0.2966, 0.6937], ["Si", 0.5675, 0.7933, 0.7438], ["O", 0.8499, 0.2177, 0.8663], ["Tb", 0.3303, 0.8404, 0.5517], ["O", 0.7815, 0.4634, 0.4727], ["O", 0.4319, 0.805, 0.7528], ["O", 0.1396, 0.0798, 0.4774], ["O", 0.8378, 0.686, 0.9308], ["O", 0.3092, 0.2471, 0.5861], ["O", 0.0339, 0.977, 0.5362], ["O", 0.5202, 0.2478, 0.8125], ["O", 0.4336, 0.4567, 0.5737], ["Tb", 0.8142, 0.0131, 0.5979], ["O", 0.6023, 0.3623, 0.6338], ["Tb", 0.1863, 0.0522, 0.7885], ["Si", 0.1385, 0.131, 0.6764], ["Si", 0.4883, 0.9716, 0.8717], ["O", 0.7462, 0.1031, 0.7948], ["O", 0.3596, 0.086, 0.7586], ["Si", 0.1876, 0.7825, 0.9389], ["O", 0.4552, 0.9218, 0.589], ["O", 0.5767, 0.9541, 0.8348], ["O", 0.5584, 0.9789, 0.9151], ["Si", 0.8593, 0.1242, 0.7656], ["Tb", 0.3152, 0.9532, 0.6976], ["O", 0.9355, 0.3038, 0.4929], ["O", 0.7045, 0.6981, 0.6183], ["O", 0.562, 0.1794, 0.5744], ["Tb", 0.5428, 0.0796, 0.7785], ["O", 0.1821, 0.4004, 0.5543], ["Tb", 0.748, 0.5498, 0.7869], ["O", 0.6747, 0.7009, 0.8761], ["O", 0.8481, 0.6951, 0.8089], ["O", 0.5355, 0.0675, 0.5053], ["O", 0.335, 0.3642, 0.9806], ["Tb", 0.3917, 0.235, 0.7107], ["O", 0.0154, 0.5687, 0.9112], ["O", 0.3103, 0.27, 0.5023], ["Tb", 0.7078, 0.8162, 0.8258], ["O", 0.3709, 0.8017, 0.6669], ["O", 0.8745, 0.0194, 0.7339], ["Tb", 0.4111, 0.0901, 0.6003], ["Si", 0.2401, 0.3111, 0.9496], ["Si", 0.6599, 0.3876, 0.9189], ["O", 0.4409, 0.6969, 0.5764], ["O", 0.9809, 0.1394, 0.7894], ["Tb", 0.734, 0.9469, 0.6947], ["Si", 0.627, 0.1334, 0.5324], ["Si", 0.4778, 0.378, 0.7949], ["O", 0.0109, 0.1672, 0.6688], ["O", 0.6018, 0.0916, 0.9833], ["Si", 0.963, 0.6955, 0.9104], ["O", 0.1298, 0.8476, 0.6774], ["O", 0.8537, 0.9051, 0.9761], ["Si", 0.7159, 0.5308, 0.5093], ["Si", 0.0139, 0.5305, 0.644], ["O", 0.744, 0.4864, 0.5557], ["O", 0.2875, 0.2774, 0.905], ["O", 0.3981, 0.1101, 0.9525], ["O", 0.9463, 0.4297, 0.9745], ["O", 0.6377, 0.3684, 0.8711], ["Tb", 0.4542, 0.2858, 0.8762], ["O", 0.2279, 0.8765, 0.7562], ["O", 0.4987, 0.5762, 0.6377], ["Si", 0.504, 0.0216, 0.9582], ["O", 0.1855, 0.0348, 0.6424], ["O", 0.1447, 0.0606, 0.7196], ["O", 0.284, 0.5701, 0.6132], ["Si", 0.8791, 0.2559, 0.9123], ["O", 0.1025, 0.3842, 0.7798], ["Si", 0.9541, 0.8604, 0.5313], ["Tb", 0.7252, 0.2847, 0.817], ["Si", 0.2419, 0.2806, 0.5443], ["O", 0.7868, 0.1363, 0.6616], ["Tb", 0.8364, 0.6624, 0.5772], ["Tb", 0.5441, 0.7971, 0.6276], ["Tb", 0.2232, 0.5141, 0.7886], ["Si", 0.985, 0.7196, 0.816], ["O", 0.1555, 0.4263, 0.9457], ["O", 0.9829, 0.9452, 0.6255], ["O", 0.8491, 0.802, 0.7011], ["O", 0.0437, 0.7682, 0.9431], ["O", 0.0752, 0.6397, 0.6223], ["O", 0.0657, 0.5191, 0.6906], ["Si", 0.1425, 0.0616, 0.5282], ["O", 0.219, 0.752, 0.8913], ["Tb", 0.2481, 0.3809, 0.6272]]}, "structure_after_r2scan": {"lattice_angstrom": [[11.81, 0.0, 0.0], [0.0, 11.81, 0.0], [0.0, 0.0, 32.436]], "sites_fractional": [["In", 0.9923, 0.9914, 0.4453], ["In", 0.2222, 0.218, 0.4491], ["In", 0.9508, 0.4753, 0.4698], ["In", 0.2577, 0.745, 0.4566], ["In", 0.4729, 0.9758, 0.4569], ["In", 0.7618, 0.2768, 0.4656], ["In", 0.5059, 0.4872, 0.4458], ["In", 0.773, 0.7589, 0.4568], ["P", 0.1083, 0.3758, 0.4156], ["P", 0.3712, 0.1146, 0.4082], ["P", 0.1271, 0.861, 0.4082], ["P", 0.3706, 0.6154, 0.4093], ["P", 0.6291, 0.3567, 0.4062], ["P", 0.8601, 0.1292, 0.4124], ["P", 0.6248, 0.8695, 0.4144], ["P", 0.8822, 0.619, 0.4118], ["In", 0.9945, 0.248, 0.3661], ["In", 0.2452, 0.9937, 0.3633], ["In", 0.9968, 0.7435, 0.3636], ["In", 0.2381, 0.4883, 0.3655], ["In", 0.4934, 0.2424, 0.363], ["In", 0.745, 0.9978, 0.3657], ["In", 0.501, 0.7479, 0.3653], ["In", 0.7501, 0.5001, 0.3653], ["P", 0.125, 0.125, 0.3186], ["P", 0.375, 0.375, 0.3186], ["P", 0.125, 0.625, 0.3186], ["P", 0.375, 0.875, 0.3186], ["P", 0.625, 0.125, 0.3186], ["P", 0.875, 0.375, 0.3186], ["P", 0.625, 0.625, 0.3186], ["P", 0.875, 0.875, 0.3186], ["In", 0.0, 0.0, 0.2731], ["In", 0.25, 0.25, 0.2731], ["In", 0.0, 0.5, 0.2731], ["In", 0.25, 0.75, 0.2731], ["In", 0.5, 0.0, 0.2731], ["In", 0.75, 0.25, 0.2731], ["In", 0.5, 0.5, 0.2731], ["In", 0.75, 0.75, 0.2731], ["P", 0.125, 0.375, 0.2276], ["P", 0.375, 0.125, 0.2276], ["P", 0.125, 0.875, 0.2276], ["P", 0.375, 0.625, 0.2276], ["P", 0.625, 0.375, 0.2276], ["P", 0.875, 0.125, 0.2276], ["P", 0.625, 0.875, 0.2276], ["P", 0.875, 0.625, 0.2276], ["In", 0.0, 0.25, 0.182], ["In", 0.25, 0.0, 0.182], ["In", 0.0, 0.75, 0.182], ["In", 0.25, 0.5, 0.182], ["In", 0.5, 0.25, 0.182], ["In", 0.75, 0.0, 0.182], ["In", 0.5, 0.75, 0.182], ["In", 0.75, 0.5, 0.182], ["P", 0.125, 0.125, 0.1365], ["P", 0.375, 0.375, 0.1365], ["P", 0.125, 0.625, 0.1365], ["P", 0.375, 0.875, 0.1365], ["P", 0.625, 0.125, 0.1365], ["P", 0.875, 0.375, 0.1365], ["P", 0.625, 0.625, 0.1365], ["P", 0.875, 0.875, 0.1365], ["In", 0.0019, 0.0011, 0.0918], ["In", 0.2427, 0.2583, 0.0907], ["In", 0.9957, 0.5048, 0.0902], ["In", 0.252, 0.7491, 0.0896], ["In", 0.496, 0.0045, 0.0913], ["In", 0.7462, 0.2553, 0.0906], ["In", 0.5063, 0.4978, 0.0891], ["In", 0.7499, 0.7485, 0.0921], ["P", 0.1212, 0.3862, 0.0439], ["P", 0.3708, 0.1339, 0.047], ["P", 0.1263, 0.8799, 0.0439], ["P", 0.3916, 0.6325, 0.0429], ["P", 0.628, 0.3743, 0.038], ["P", 0.8804, 0.1345, 0.0479], ["P", 0.633, 0.8829, 0.0504], ["P", 0.8735, 0.6342, 0.0417], ["In", 0.0066, 0.2414, 0.9975], ["In", 0.2719, 0.9914, 0.9991], ["In", 0.9598, 0.802, 0.0018], ["In", 0.2492, 0.5222, 0.0002], ["In", 0.4806, 0.2558, 0.9931], ["In", 0.752, 0.0134, 0.0039], ["In", 0.5206, 0.7659, 0.0002], ["In", 0.7774, 0.4879, 0.995], ["O", 0.1021, 0.1945, 0.5442], ["O", 0.2194, 0.6892, 0.5138], ["O", 0.9176, 0.1756, 0.9469], ["O", 0.4005, 0.0783, 0.865], ["O", 0.8472, 0.3366, 0.6745], ["O", 0.9884, 0.7418, 0.5404], ["Tb", 0.9633, 0.3367, 0.5584], ["O", 0.3856, 0.0837, 0.6657], ["O", 0.7994, 0.5242, 0.7329], ["O", 0.1608, 0.8354, 0.5967], ["O", 0.0293, 0.4191, 0.6192], ["O", 0.3695, 0.3719, 0.7594], ["O", 0.6058, 0.9154, 0.7529], ["O", 0.3638, 0.8634, 0.4825], ["O", 0.6841, 0.5243, 0.9295], ["O", 0.2264, 0.6839, 0.9707], ["O", 0.2934, 0.7286, 0.8152], ["Si", 0.0865, 0.9058, 0.6295], ["O", 0.8566, 0.5617, 0.6388], ["Tb", 0.2072, 0.6784, 0.6675], ["O", 0.9657, 0.5157, 0.5321], ["O", 0.189, 0.2337, 0.6773], ["O", 0.8471, 0.3996, 0.8059], ["Tb", 0.0047, 0.2758, 0.8288], ["O", 0.209, 0.9109, 0.9434], ["O", 0.4371, 0.9188, 0.9816], ["Tb", 0.7272, 0.6368, 0.6813], ["O", 0.2411, 0.0235, 0.5462], ["O", 0.1594, 0.1951, 0.964], ["O", 0.3969, 0.8509, 0.875], ["Tb", 0.5724, 0.3712, 0.567], ["Si", 0.3893, 0.5724, 0.5952], ["Si", 0.695, 0.6666, 0.9163], ["Si", 0.4981, 0.453, 0.6612], ["O", 0.5851, 0.4825, 0.698], ["O", 0.9718, 0.3483, 0.8989], ["O", 0.6529, 0.9361, 0.6308], ["O", 0.5468, 0.1872, 0.7275], ["O", 0.3945, 0.4193, 0.8351], ["Tb", 0.9735, 0.8742, 0.7211], ["Si", 0.2759, 0.8118, 0.8554], ["Tb", 0.9331, 0.4027, 0.7355], ["O", 0.5927, 0.419, 0.7854], ["O", 0.5816, 0.7679, 0.6957], ["Si", 0.2904, 0.7565, 0.765], ["O", 0.1364, 0.1471, 0.8426], ["O", 0.3757, 0.3911, 0.6697], ["O", 0.0021, 0.856, 0.7898], ["O", 0.616, 0.7236, 0.9502], ["O", 0.8971, 0.8722, 0.4809], ["O", 0.2087, 0.9275, 0.8457], ["O", 0.7618, 0.3257, 0.934], ["O", 0.5633, 0.5105, 0.504], ["O", 0.9683, 0.7544, 0.8633], ["O", 0.5368, 0.34, 0.9377], ["Si", 0.0129, 0.4474, 0.9309], ["Tb", 0.1119, 0.6078, 0.5588], ["O", 0.8019, 0.2419, 0.7485], ["O", 0.871, 0.2168, 0.6005], ["Si", 0.8652, 0.2176, 0.6505], ["O", 0.822, 0.8616, 0.5591], ["O", 0.7287, 0.0777, 0.5373], ["O", 0.635, 0.2642, 0.5094], ["O", 0.0678, 0.6334, 0.8026], ["Tb", 0.2243, 0.0763, 0.8934], ["O", 0.2576, 0.6404, 0.7408], ["O", 0.7338, 0.6667, 0.5097], ["O", 0.6154, 0.7082, 0.7764], ["Tb", 0.6697, 0.3034, 0.6986], ["Si", 0.5511, 0.7896, 0.7432], ["O", 0.8357, 0.2125, 0.8667], ["Tb", 0.3062, 0.8406, 0.5502], ["O", 0.7648, 0.4679, 0.4727], ["O", 0.4168, 0.8031, 0.7526], ["O", 0.124, 0.0805, 0.4765], ["O", 0.8318, 0.6855, 0.9272], ["O", 0.285, 0.2456, 0.5869], ["O", 0.0147, 0.9784, 0.535], ["O", 0.5052, 0.2404, 0.8126], ["O", 0.4108, 0.4556, 0.5717], ["Tb", 0.7894, 0.0167, 0.5965], ["O", 0.5745, 0.3601, 0.6354], ["Tb", 0.1432, 0.0236, 0.789], ["Si", 0.1073, 0.123, 0.6764], ["Si", 0.4763, 0.9632, 0.8713], ["O", 0.7341, 0.0856, 0.7959], ["O", 0.3316, 0.0745, 0.7559], ["Si", 0.1811, 0.7744, 0.938], ["O", 0.4333, 0.92, 0.5871], ["O", 0.5614, 0.9482, 0.8335], ["O", 0.5495, 0.9759, 0.9136], ["Si", 0.8404, 0.1144, 0.7648], ["Tb", 0.2876, 0.9482, 0.6955], ["O", 0.919, 0.307, 0.4917], ["O", 0.6783, 0.6933, 0.6182], ["O", 0.5482, 0.1808, 0.5737], ["Tb", 0.5089, 0.0707, 0.7789], ["O", 0.1574, 0.399, 0.5554], ["Tb", 0.7338, 0.5484, 0.7924], ["O", 0.678, 0.6992, 0.8686], ["O", 0.8448, 0.7062, 0.8013], ["O", 0.5159, 0.0681, 0.5057], ["O", 0.3262, 0.3599, 0.9769], ["Tb", 0.3641, 0.2264, 0.7112], ["O", 0.0074, 0.565, 0.9064], ["O", 0.29, 0.2715, 0.5034], ["Tb", 0.7023, 0.8303, 0.8173], ["O", 0.3461, 0.7951, 0.6654], ["O", 0.8546, 0.0155, 0.7309], ["Tb", 0.3954, 0.0904, 0.5987], ["Si", 0.2288, 0.3057, 0.9471], ["Si", 0.6503, 0.3915, 0.9165], ["O", 0.413, 0.6936, 0.5755], ["O", 0.9634, 0.1326, 0.7873], ["Tb", 0.7068, 0.9502, 0.6929], ["Si", 0.6095, 0.1378, 0.5306], ["Si", 0.4651, 0.3711, 0.7948], ["O", 0.9815, 0.1644, 0.6685], ["O", 0.6005, 0.0909, 0.9808], ["Si", 0.9568, 0.6934, 0.9068], ["O", 0.11, 0.8388, 0.6746], ["O", 0.8535, 0.9061, 0.9736], ["Si", 0.6993, 0.5325, 0.5098], ["Si", 0.9888, 0.5306, 0.6456], ["O", 0.7273, 0.4869, 0.556], ["O", 0.2708, 0.2698, 0.9019], ["O", 0.3986, 0.1167, 0.9498], ["O", 0.9385, 0.4341, 0.9724], ["O", 0.6287, 0.3682, 0.869], ["Tb", 0.4437, 0.2788, 0.8772], ["O", 0.2096, 0.8604, 0.7538], ["O", 0.4708, 0.5724, 0.637], ["Si", 0.4996, 0.024, 0.9567], ["O", 0.1557, 0.0304, 0.6413], ["O", 0.1115, 0.0459, 0.7182], ["O", 0.2583, 0.5648, 0.6132], ["Si", 0.8665, 0.2551, 0.912], ["O", 0.0862, 0.3831, 0.7815], ["Si", 0.9338, 0.862, 0.5308], ["Tb", 0.7116, 0.2729, 0.8159], ["Si", 0.2194, 0.2808, 0.545], ["O", 0.7569, 0.1367, 0.6625], ["Tb", 0.8159, 0.6651, 0.5785], ["Tb", 0.5186, 0.7942, 0.6263], ["Tb", 0.2123, 0.5097, 0.7888], ["Si", 0.9785, 0.7329, 0.8122], ["O", 0.1451, 0.4209, 0.9431], ["O", 0.955, 0.9373, 0.6271], ["O", 0.8191, 0.7996, 0.6997], ["O", 0.0373, 0.7628, 0.9405], ["O", 0.052, 0.6398, 0.6247], ["O", 0.042, 0.5155, 0.692], ["Si", 0.1236, 0.0629, 0.5273], ["O", 0.2135, 0.7375, 0.891], ["Tb", 0.2181, 0.3758, 0.6287]]}, "definitions": "The barrier for holes is the channel's valence edge less the insulator's, and that for electrons is the insulator's conduction edge less the channel's. By our own rule, the glass's valence edge passes over one filled level for every 20 anions, which in oxides usually puts it 0.2 to 0.7 eV under the highest, and with nitrogen can put it further. Its conduction edge passes over up to as many empty levels that are spread over fewer than ten atoms.", "run_times": ["r²SCAN and HSE06 on the channel's crystal in our DFT code (8 atoms): 28 s on 16 vCPUs (AMD EPYC).", "melt, quench and vibrations of the glass with PET-MAD, 6 runs (110 atoms): 1,655 to 3,302 s each on 4 vCPUs (AMD EPYC).", "r²SCAN relaxation of the glass in our DFT code, 6 runs (110 atoms): 213 to 869 s each on 16 vCPUs (AMD EPYC, Intel Xeon).", "levels of the glass in our DFT code, once with HSE06 and twice with dielectric-dependent PBE0, 6 runs (110 atoms): 219 to 631 s each on 16 vCPUs (AMD EPYC, Intel Xeon).", "melt and quench of the insulator on the channel with PET-MAD, 10 runs (243 atoms): 1,167 to 7,077 s each on 16 vCPUs (AMD EPYC).", "r²SCAN relaxation of the stack in our DFT code, 10 runs (243 atoms): 232 to 1,166 s each on 16 vCPUs (Intel Xeon)."]}